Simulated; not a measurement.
{"material": "ZrO2 with Al on 6.25% of the cation sites and V on 6.25% of the cation sites, stress-free", "series": ["ZrO2 with 2 Al on cation sites and 2 X on cation sites, in a cell of 32 formula units, stress-free: the element X changes", "Fluorite oxides with 2 Al on cation sites and 2 V on cation sites, in a cell of 32 formula units, stress-free: the host changes", "ZrO2 with n Al on cation sites and n V on cation sites, in a cell of 32 formula units, stress-free: the number n changes", "ZrO2 with 2 X on cation sites and 2 V on cation sites, in a cell of 32 formula units, stress-free: the element X changes"], "method": "Plane-wave PAW DFT in our DFT code, with static nuclei, in a neutral periodic cell of 32 formula units, Zr28Al2V2O64. Structures were searched with the learned potential PET-MAD, which also proposed the steps, and relaxed on r²SCAN+rVV10's forces at the k-point (¼, ¼, ¼). Values in r²SCAN, PBEsol and LDA are each relaxed again in that functional, on its own lattice, and HSE06's are single points on the r²SCAN+rVV10 structures. Energies, gaps and charges are taken on four k-points that include Γ, after a search for lower electronic states, which also tries spin in the main method, and in the others if the gap is narrow. A gap is between the last filled and the first empty level there, a defect's included. The smooth cutoff is centred at 570 eV, or 510 eV in HSE06. The cell's edges are free and its angles held, but for the monoclinic phase's own. The polar phase's long axis is a, its polar and spacer layers alternate along b, and its polar axis is c. Space groups are those of the pure oxides. Each phase was tested for a plateau by relaxing its atoms further, towards 0.001 eV/Å, and then its cell if they moved, and any fall of over 0.5 meV per formula unit was kept. The cations are in one fixed quasi-random arrangement. Coordinations are Hoppe's effective ones, with their weighted bond lengths. The search for the tetragonal phase leans against forms in which Hf and Zr lose their eighth bond, and of two searches for a sevenfold phase, one that keeps it whole is preferred to one that half collapses. Two cells' levels are lined up by the mean electrostatic potential at their O atoms. There is no vibrational, surface or interface energy.", "known_errors": ["The checks against measurements give mean differences, for r²SCAN+rVV10 unless another method is named. Our marks were set beforehand. A value's is in brackets, and changes between compositions or stresses have to be within 50% of their size, with 80% going the right way.", "The polar phase's lattice constants, against measured ones of HfO2 with Ce, Y or Zr and of ZrO2: 0.6% off on 16 values (mark 1%). This met our marks.", "The HSE06 gap, against a film of Hf0.5Zr0.5O2: 6% too high on 1 value (mark 10%). This met our marks.", "The tetragonal phase's energy over the monoclinic's at 0 K, against the heats of that change in hot HfO2 and ZrO2: 28% too high on 2 values (mark 30%); the change is 98% off. This missed our marks.", "Whether the dopants with which one lab found a high remanent polarisation (Y, La, Sr, Ba, Nd, Sm and Er) favour polar over monoclinic HfO2, at 6.25%, more than those with a low one (Al, Ga, In, Mg, Co and Ni): 42 of 42 pairs go the right way. This met our marks. The order within either group wasn't tested.", "Which way HfO2's phases move with more Y, Sr, Ba, Mg or Ce, against experiment: 5 of 6 go the right way. This met our marks. The wrong one is Mg's.", "Other dopants weren't checked, nor the effects of vacancies or strain.", "VASP's r²SCAN+rVV10 differs by 6% on 23 energies (of 36 meV per formula unit on average).", "In undoped crystals, on 33 energies (of 47 meV per formula unit on average), the differences from the RPA are 6% for r²SCAN+rVV10, 33% for r²SCAN, 13% for PBEsol, 35% for LDA and 50% for HSE06.", "A doped cell's stress-free phases are searched twice, the second time harder. So a lower form may remain.", "Another quasi-random arrangement of the dopants changed 84 energies between phases by 24% on average, and 28 meV per formula unit at most."], "doubts": ["Some of these results are doubtful; see the notes after them."], "energy_over_the_monoclinic_phase_meV_per_formula_unit": {"antipolar orthorhombic (Pbca)": {"r²SCAN+rVV10": 49.1, "r²SCAN": 74.2, "PBEsol": 60.3, "LDA": 39.9, "HSE06": 96.9, "methods_agree_on_the_sign": "yes"}, "tetragonal (P4₂/nmc)": {"r²SCAN+rVV10": -13.8, "r²SCAN": 0.4, "PBEsol": 5.2, "LDA": -10.6, "HSE06": 8.2, "methods_agree_on_the_sign": "no"}}, "lowest_of_these": {"r²SCAN+rVV10": "tetragonal", "r²SCAN": "monoclinic or tetragonal (within 2 meV)", "PBEsol": "monoclinic", "LDA": "tetragonal", "HSE06": "monoclinic"}, "r²SCAN+rVV10_over_the_polar_phase_in_two_other_quasi_random_arrangements_searched_once_meV_per_formula_unit": ["no polar phase was found", {"monoclinic": -12.9, "antipolar": 20.8, "tetragonal": -18.0}], "phases": {"polar orthorhombic (Pca2₁)": {"search": "PET-MAD relaxed 67 starts, of which 17 kept this phase, and r²SCAN+rVV10 refined 7.", "not_found": "In r²SCAN+rVV10 it relaxed to a structure nearer to the tetragonal phase. It ended 0.32 Å rms from the pure tetragonal phase, with 2 atoms over 0.7 Å from its sites, and 16% of the way to the antipolar phase. That end lies at -13.8 meV per formula unit from the monoclinic phase."}, "monoclinic (P2₁/c)": {"search": "PET-MAD relaxed 51 starts, of which 51 kept this phase, and r²SCAN+rVV10 refined 2.", "r²SCAN+rVV10": {"a_b_c_A": [5.344, 5.106, 5.13], "angles_deg": [90.0, 90.0, 98.4], "volume_per_cation_site_A3": 34.62, "by_element": {"Al": {"coordination": 4.8, "bond_A": 1.881, "bader_charge_e": 2.59}, "Zr": {"coordination": 6.4, "bond_A": 2.128, "bader_charge_e": 2.68}, "V": {"coordination": 4.4, "bond_A": 1.809, "bader_charge_e": 2.36}, "O": {"coordination": 3.1, "bond_A": 2.078, "bader_charge_e": -1.33}}}, "r²SCAN": {"a_b_c_A": [5.362, 5.122, 5.139], "angles_deg": [90.0, 90.0, 98.5]}, "PBEsol": {"a_b_c_A": [5.319, 5.094, 5.136], "angles_deg": [90.0, 90.0, 98.8]}, "LDA": {"a_b_c_A": [5.258, 5.049, 5.109], "angles_deg": [90.0, 90.0, 98.8]}, "gap_eV": {"r²SCAN+rVV10": 2.3, "r²SCAN": 2.33, "PBEsol": 1.98, "LDA": 1.94, "HSE06": 3.45}}, "antipolar orthorhombic (Pbca)": {"search": "PET-MAD relaxed 67 starts, of which 67 kept this phase, and r²SCAN+rVV10 refined 4.", "r²SCAN+rVV10": {"a_b_c_A": [5.21, 4.979, 5.053], "volume_per_cation_site_A3": 32.77, "by_element": {"Al": {"coordination": 5.5, "bond_A": 1.964, "bader_charge_e": 2.6}, "Zr": {"coordination": 6.7, "bond_A": 2.142, "bader_charge_e": 2.69}, "V": {"coordination": 5.1, "bond_A": 1.899, "bader_charge_e": 2.34}, "O": {"coordination": 3.3, "bond_A": 2.104, "bader_charge_e": -1.33}}}, "r²SCAN": {"a_b_c_A": [5.22, 4.994, 5.069]}, "PBEsol": {"a_b_c_A": [5.2, 4.972, 5.041]}, "LDA": {"a_b_c_A": [5.161, 4.935, 4.998]}, "gap_eV": {"r²SCAN+rVV10": 1.99, "r²SCAN": 1.99, "PBEsol": 1.75, "LDA": 1.74, "HSE06": 3.15}}, "tetragonal (P4₂/nmc)": {"search": "PET-MAD relaxed 67 starts, of which 67 kept this phase, and r²SCAN+rVV10 refined 7.", "r²SCAN+rVV10": {"a_b_c_A": [5.213, 5.077, 5.065], "volume_per_cation_site_A3": 33.52, "by_element": {"Al": {"coordination": 4.9, "bond_A": 1.873, "bader_charge_e": 2.59}, "Zr": {"coordination": 6.6, "bond_A": 2.143, "bader_charge_e": 2.69}, "V": {"coordination": 4.0, "bond_A": 1.734, "bader_charge_e": 2.31}, "O": {"coordination": 2.9, "bond_A": 2.068, "bader_charge_e": -1.33}}, "rms_shift_from_the_pure_phase_A": 0.32, "share_of_Hf_and_Zr_with_eight_bonds_of_those_that_vacancies_allow": 0.57}, "r²SCAN": {"a_b_c_A": [5.234, 5.089, 5.076]}, "PBEsol": {"a_b_c_A": [5.196, 5.07, 5.056]}, "LDA": {"a_b_c_A": [5.139, 5.032, 5.019]}, "gap_eV": {"r²SCAN+rVV10": 2.85, "r²SCAN": 2.86, "PBEsol": 2.54, "LDA": 2.52, "HSE06": 4.02}}, "non-polar orthorhombic (Pbcn)": {"search": "PET-MAD relaxed 27 starts, of which 0 kept this phase, and r²SCAN+rVV10 refined 2.", "not_found": "In r²SCAN+rVV10 it relaxed to a structure nearer to the tetragonal phase. It ended 0.32 Å rms from the pure tetragonal phase, with 2 atoms over 0.7 Å from its sites, and 16% of the way to the antipolar phase. That end lies at -13.8 meV per formula unit from the monoclinic phase."}}, "r²SCAN+rVV10_structure_of_the_polar_start's_end": {"cell_A": [[10.426, 0.0, 0.0], [0.0, 10.155, 0.0], [0.0, 0.0, 10.131]], "fractional_positions": {"Al": "0.0128 0.9986 0.0279; 0.5731 0.4608 0.5032", "Zr": "0.0105 0.0172 0.5019; 0.9895 0.2303 0.2456; 0.0010 0.2518 0.7650; 0.0077 0.4836 0.0259; 0.9981 0.5019 0.5102; 0.9879 0.7559 0.2693; 0.9910 0.7575 0.7758; 0.2607 0.0145 0.2716; 0.2389 0.9996 0.7628; 0.2381 0.2298 0.0137; 0.2710 0.2680 0.5338; 0.2307 0.5113 0.7696; 0.2431 0.7466 0.0213; 0.2304 0.7599 0.5148; 0.4957 0.9977 0.0237; 0.4919 0.9945 0.5255; 0.5049 0.2549 0.2859; 0.4899 0.2603 0.7855; 0.4941 0.5093 0.0254; 0.5049 0.7391 0.2831; 0.7398 0.9909 0.2749; 0.7595 0.0037 0.7930; 0.7294 0.2458 0.0211; 0.7476 0.2185 0.5352; 0.7595 0.4948 0.2599; 0.7581 0.4927 0.7594; 0.7491 0.7545 0.0195; 0.7509 0.7421 0.5324", "V": "0.2564 0.5175 0.2806; 0.4825 0.7379 0.7659", "O": "0.1326 0.0987 0.1400; 0.1125 0.1523 0.3897; 0.1500 0.1361 0.6452; 0.0903 0.1094 0.8993; 0.1100 0.3482 0.1331; 0.1883 0.4131 0.3933; 0.1060 0.3804 0.6303; 0.1494 0.3589 0.8833; 0.1609 0.6048 0.1623; 0.0876 0.6491 0.4072; 0.1380 0.6380 0.6494; 0.0882 0.6204 0.9044; 0.0775 0.8495 0.1137; 0.1411 0.8911 0.3772; 0.0829 0.8808 0.6303; 0.1609 0.8508 0.8659; 0.3870 0.1521 0.1515; 0.3589 0.1283 0.4041; 0.4052 0.1371 0.6478; 0.3471 0.1017 0.8971; 0.3620 0.4225 0.1950; 0.4384 0.3647 0.4445; 0.3486 0.3767 0.6873; 0.4024 0.3434 0.9480; 0.4099 0.6677 0.1267; 0.3357 0.6328 0.3792; 0.3788 0.6514 0.6664; 0.3326 0.5894 0.9176; 0.3295 0.9097 0.1117; 0.3936 0.8769 0.3785; 0.3294 0.9029 0.6153; 0.4074 0.8473 0.8747; 0.6370 0.1210 0.1487; 0.6040 0.1161 0.3985; 0.6513 0.0758 0.6388; 0.5964 0.1307 0.8977; 0.6015 0.3733 0.1522; 0.6820 0.3599 0.3985; 0.6111 0.3433 0.6449; 0.6443 0.3915 0.8991; 0.6532 0.6159 0.1240; 0.5906 0.5858 0.3711; 0.6516 0.5827 0.6101; 0.5764 0.6360 0.8656; 0.5863 0.8798 0.1621; 0.6417 0.8623 0.4110; 0.5713 0.8304 0.6563; 0.6513 0.8946 0.9202; 0.8901 0.0948 0.1254; 0.8566 0.1298 0.3824; 0.8998 0.1131 0.6395; 0.8389 0.1682 0.8715; 0.8550 0.3586 0.1269; 0.9319 0.3918 0.3590; 0.8578 0.3643 0.6286; 0.9110 0.4050 0.8704; 0.9059 0.6095 0.1427; 0.8403 0.6292 0.3893; 0.8967 0.6187 0.6415; 0.8320 0.6484 0.8773; 0.8287 0.8458 0.1749; 0.8931 0.8802 0.4109; 0.8290 0.8543 0.6767; 0.9100 0.9016 0.9136"}}, "notes_on_the_results": {"doubts": ["The cell that is listed as tetragonal is so only on average. It has distorted with the cell's own period, and only 57% of the Hf and Zr that could have eight bonds keep them. An undistorted tetragonal phase would lie higher."]}, "run_times": ["one phase's search with PET-MAD, and its r²SCAN+rVV10 relaxations in our DFT code, 20 runs (96 atoms): 186 to 1,538 s each on 8 vCPUs (AMD EPYC, AMD EPYC 9755, Intel Xeon, Intel Xeon 6975P-C).", "tighter r²SCAN+rVV10 relaxations of the phases in our DFT code, 10 runs (96 atoms): 46 to 79 s each on 8 vCPUs (AMD EPYC 9755).", "r²SCAN+rVV10 single points in our DFT code, with a search for lower electronic states and Bader charges (96 atoms): 1,269 s on 8 vCPUs (AMD EPYC 9755).", "the phases, bands and saddle relaxed again in r²SCAN, in our DFT code, with steps from PET-MAD (96 atoms): 196 s on 8 vCPUs (AMD EPYC 9755).", "tighter r²SCAN relaxations of the phases in our DFT code (96 atoms): 208 s on 8 vCPUs (AMD EPYC 9755).", "r²SCAN single points in our DFT code, with a search for lower electronic states (96 atoms): 246 s on 8 vCPUs (AMD EPYC 9755).", "the phases, bands and saddle relaxed again in PBEsol, in our DFT code, with steps from PET-MAD (96 atoms): 97 s on 8 vCPUs (AMD EPYC 9755).", "tighter PBEsol relaxations of the phases in our DFT code (96 atoms): 104 s on 8 vCPUs (AMD EPYC 9755).", "PBEsol single points in our DFT code, with a search for lower electronic states (96 atoms): 50 s on 8 vCPUs (AMD EPYC 9755).", "the phases, bands and saddle relaxed again in LDA, in our DFT code, with steps from PET-MAD (96 atoms): 135 s on 8 vCPUs (AMD EPYC 9755).", "tighter LDA relaxations of the phases in our DFT code (96 atoms): 97 s on 8 vCPUs (AMD EPYC 9755).", "LDA single points in our DFT code, with a search for lower electronic states (96 atoms): 59 s on 8 vCPUs (AMD EPYC 9755).", "HSE06 single points in our DFT code, with a search for lower electronic states (96 atoms): 26 s on one H100.", "r²SCAN+rVV10 single points in our DFT code, with a search for lower electronic states (96 atoms): 212 s on 8 vCPUs (AMD EPYC 9755)."]}